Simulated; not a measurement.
{"formula": "CsCaCl3", "space_group": "Pm-3m", "property": "the gap and the moments in a hybrid functional", "method": {"name": "a hybrid functional, starting from the crystal as relaxed in r²SCAN+rVV10", "program": "dft", "settings": {"hybrid": "B3LYP"}, "run_in": "B3LYP", "as_run": ["The DFT code calculated the crystal as relaxed in r²SCAN+rVV10, with no atom moved, in B3LYP, which has 20% exact exchange at every range, with parameters fitted to molecules."], "in_general": "Bands and any moments are made self-consistent in the hybrid from the ground state's magnetic order, with atoms held and without spin–orbit coupling. The less a crystal screens, the more exact exchange it needs. In our tests against 125 nonmagnetic solids' measured gaps, HSE06 was mostly nearer where PBE0 gave under 5 eV, which averaged 0.5 too wide. PBE0 was nearer above. Beyond 6.5 eV both fell short. The DFT code gives the levels and the moments, and our own scripts find the band edges among them."}, "notes": ["The DFT code calculated the crystal as relaxed in r²SCAN+rVV10, with no atom moved, in B3LYP, which has 20% exact exchange at every range, with parameters fitted to molecules."], "values": {"band_gap_by_B3LYP_in_eV": 7.19}, "structure": {"cell": {"a": 5.367}, "sites": [["Cs", "1a", 0, 0, 0], ["Ca", "1b", 0.5, 0.5, 0.5], ["Cl", "3c", 0, 0.5, 0.5]], "relaxed_in": "r²SCAN+rVV10", "starting_structure": "the ideal cubic perovskite, at the Materials Project's calculated volume"}, "notes_on_the_results": {"notes": ["Band gap (B3LYP): 7.19 eV, indirect, from R to Γ. The least direct gap is 7.40 eV, at Γ. r²SCAN+rVV10's own gap is 6.11 eV, and its least direct gap is 6.32 eV."]}, "run_times": {"this_calculation": ["B3LYP single point (5 atoms, 32 k-points): 4 s on 16 vCPUs (AMD EPYC)."]}}